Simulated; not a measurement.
{"series": "Core levels after adsorption of CO2 on bare silicides and aluminides", "what_changes": "the compound", "about": "These values are gathered from the members' own records, and the series may have further members that aren't given here. A pair of members is compared in the methods that have both. The methods disagree on it if two put it in opposite orders, each by more than any stated margin, and it's otherwise too close to tell if one is within that margin. Signs are counted likewise. A percentage is null where the mean size is within the margin. Agreement between methods doesn't show that they're right.", "quantities": [{"quantity": "O 1s binding energy from the Fermi level, in eV", "methods_and_checks": ["Plane-wave PAW DFT in VASP 6.6.1, as the difference of total energies with and without a core hole, corrected on a surface for the hole's periodic images. Each functional takes the same structure, which r²SCAN+rVV10 in our DFT code relaxed, mostly from a learned potential's proposal. Each element's binding energies are tied to one measured line, so the functionals' agreement on their size shows little, and it's their changes between members that test them. The runs have a frozen core, and on our test molecules r²SCAN's 2p shifts of Al, Si, P and S were on average 6 to 7% larger than all-electron PySCF's, by up to 0.6 eV, and some metals' were off by as large a share or more. A small shift whose initial- and final-state parts nearly cancel can be off by a larger one. A member with unlike atoms of an element gives the sort that its note names. Unless the quantity names an element, that atom can be of another element from one member to the next, as the one that binds comes first. Outside metals each face has its own zero, its vacuum level, so a change of binding energy between faces includes that of their potentials, and spectra wouldn't show it as it stands. Members can differ in their site and coverage, and their own records have the known errors."], "members": [{"member": "bare CoSi₂(111), ending in a Si–Co–Si trilayer", "note": "1s of O in CO2, bonded to C, and to Si of the surface; its sort is unchecked against measurements", "r²SCAN": 531.61, "RPBE": 531.6, "PBEsol": 531.74}, {"member": "bare NiSi(010), in the setting Pnma, whose b is the shortest axis", "note": "1s of O in CO2, bonded to C, and to Si of the surface; its sort is unchecked against measurements", "r²SCAN": 531.36, "RPBE": 531.33, "PBEsol": 531.48}, {"member": "bare NiAl(110)", "note": "1s of O in CO2, bonded to C, and to Al of the surface; its sort is unchecked against measurements", "r²SCAN": 531.06, "RPBE": 531.07, "PBEsol": 531.23}, {"member": "bare RuAl(110)", "note": "1s of O in CO2, bonded to C, and to Ru of the surface; its sort is unchecked against measurements", "r²SCAN": 530.71, "RPBE": 530.75, "PBEsol": 530.89}], "agreement": {"margin": 0.1, "all methods": {"on_each_member's_sign": {"agree": 4, "disagree": 0}, "on_each_pair's_order": {"agree": 6, "disagree": 0}}, "RPBE against r²SCAN": {"on_each_member's_sign": {"agree": 4, "disagree": 0}, "on_each_pair's_order": {"agree": 6, "disagree": 0}, "mean_difference": 0.0025, "mean_absolute_difference_as_percent_of_the_mean_size": 0.0, "mean_absolute_difference_in_changes_between_members_as_percent_of_their_mean_size": 7.7}, "PBEsol against r²SCAN": {"on_each_member's_sign": {"agree": 4, "disagree": 0}, "on_each_pair's_order": {"agree": 6, "disagree": 0}, "mean_difference": 0.15, "mean_absolute_difference_as_percent_of_the_mean_size": 0.0, "mean_absolute_difference_in_changes_between_members_as_percent_of_their_mean_size": 7.3}}}, {"quantity": "shift from free CO2's O bonded to C, in eV", "methods_and_checks": ["Plane-wave PAW DFT in VASP 6.6.1, as the difference of total energies with and without a core hole, corrected on a surface for the hole's periodic images. Each functional takes the same structure, which r²SCAN+rVV10 in our DFT code relaxed, mostly from a learned potential's proposal. Each element's binding energies are tied to one measured line, so the functionals' agreement on their size shows little, and it's their changes between members that test them. The runs have a frozen core, and on our test molecules r²SCAN's 2p shifts of Al, Si, P and S were on average 6 to 7% larger than all-electron PySCF's, by up to 0.6 eV, and some metals' were off by as large a share or more. A small shift whose initial- and final-state parts nearly cancel can be off by a larger one. A member with unlike atoms of an element gives the sort that its note names. Unless the quantity names an element, that atom can be of another element from one member to the next, as the one that binds comes first. Outside metals each face has its own zero, its vacuum level, so a change of binding energy between faces includes that of their potentials, and spectra wouldn't show it as it stands. Members can differ in their site and coverage, and their own records have the known errors."], "members": [{"member": "bare CoSi₂(111), ending in a Si–Co–Si trilayer", "note": "1s of O in CO2, bonded to C, and to Si of the surface; counted from free CO2's O bonded to C; its sort is unchecked against measurements", "r²SCAN": -4.54, "RPBE": -4.6, "PBEsol": -4.48}, {"member": "bare NiSi(010), in the setting Pnma, whose b is the shortest axis", "note": "1s of O in CO2, bonded to C, and to Si of the surface; counted from free CO2's O bonded to C; its sort is unchecked against measurements", "r²SCAN": -5.37, "RPBE": -5.39, "PBEsol": -5.21}, {"member": "bare NiAl(110)", "note": "1s of O in CO2, bonded to C, and to Al of the surface; counted from free CO2's O bonded to C; its sort is unchecked against measurements", "r²SCAN": -5.55, "RPBE": -5.57, "PBEsol": -5.39}, {"member": "bare RuAl(110)", "note": "1s of O in CO2, bonded to C, and to Ru of the surface; counted from free CO2's O bonded to C; its sort is unchecked against measurements", "r²SCAN": -5.98, "RPBE": -5.92, "PBEsol": -5.74}], "agreement": {"margin": 0.1, "all methods": {"on_each_member's_sign": {"agree": 4, "disagree": 0}, "on_each_pair's_order": {"agree": 6, "disagree": 0}}, "RPBE against r²SCAN": {"on_each_member's_sign": {"agree": 4, "disagree": 0}, "on_each_pair's_order": {"agree": 6, "disagree": 0}, "mean_difference": -0.01, "mean_absolute_difference_as_percent_of_the_mean_size": 0.7, "mean_absolute_difference_in_changes_between_members_as_percent_of_their_mean_size": 8.0}, "PBEsol against r²SCAN": {"on_each_member's_sign": {"agree": 4, "disagree": 0}, "on_each_pair's_order": {"agree": 6, "disagree": 0}, "mean_difference": 0.155, "mean_absolute_difference_as_percent_of_the_mean_size": 2.9, "mean_absolute_difference_in_changes_between_members_as_percent_of_their_mean_size": 12.0}}}, {"quantity": "C 1s binding energy from the Fermi level, in eV", "methods_and_checks": ["Plane-wave PAW DFT in VASP 6.6.1, as the difference of total energies with and without a core hole, corrected on a surface for the hole's periodic images. Each functional takes the same structure, which r²SCAN+rVV10 in our DFT code relaxed, mostly from a learned potential's proposal. Each element's binding energies are tied to one measured line, so the functionals' agreement on their size shows little, and it's their changes between members that test them. The runs have a frozen core, and on our test molecules r²SCAN's 2p shifts of Al, Si, P and S were on average 6 to 7% larger than all-electron PySCF's, by up to 0.6 eV, and some metals' were off by as large a share or more. A small shift whose initial- and final-state parts nearly cancel can be off by a larger one. A member with unlike atoms of an element gives the sort that its note names. Unless the quantity names an element, that atom can be of another element from one member to the next, as the one that binds comes first. Outside metals each face has its own zero, its vacuum level, so a change of binding energy between faces includes that of their potentials, and spectra wouldn't show it as it stands. Members can differ in their site and coverage, and their own records have the known errors."], "members": [{"member": "bare CoSi₂(111), ending in a Si–Co–Si trilayer", "note": "1s of C in CO2, bonded to 2 O, and to Co of the surface; its sort is unchecked against measurements", "r²SCAN": 286.62, "RPBE": 286.49, "PBEsol": 286.67}, {"member": "bare NiSi(010), in the setting Pnma, whose b is the shortest axis", "note": "1s of C in CO2, bonded to 2 O, and to Si of the surface; its sort is unchecked against measurements", "r²SCAN": 286.58, "RPBE": 286.41, "PBEsol": 286.57}, {"member": "bare NiAl(110)", "note": "1s of C in CO2, bonded to 2 O, and to Ni of the surface; its sort is unchecked against measurements", "r²SCAN": 286.68, "RPBE": 286.57, "PBEsol": 286.75}, {"member": "bare RuAl(110)", "note": "1s of C in CO2, bonded to 2 O, and to Ru of the surface; its sort is unchecked against measurements", "r²SCAN": 286.98, "RPBE": 286.85, "PBEsol": 287.02}], "agreement": {"margin": 0.1, "all methods": {"on_each_member's_sign": {"agree": 4, "disagree": 0}, "on_each_pair's_order": {"agree": 3, "disagree": 0, "too_close_to_tell": 3}}, "RPBE against r²SCAN": {"on_each_member's_sign": {"agree": 4, "disagree": 0}, "on_each_pair's_order": {"agree": 3, "disagree": 0, "too_close_to_tell": 3}, "mean_difference": -0.135, "mean_absolute_difference_as_percent_of_the_mean_size": 0.0, "mean_absolute_difference_in_changes_between_members_as_percent_of_their_mean_size": 14.3}, "PBEsol against r²SCAN": {"on_each_member's_sign": {"agree": 4, "disagree": 0}, "on_each_pair's_order": {"agree": 3, "disagree": 0, "too_close_to_tell": 3}, "mean_difference": 0.0375, "mean_absolute_difference_as_percent_of_the_mean_size": 0.0, "mean_absolute_difference_in_changes_between_members_as_percent_of_their_mean_size": 19.8}}}, {"quantity": "shift from free CO2's C bonded to 2 O, in eV", "methods_and_checks": ["Plane-wave PAW DFT in VASP 6.6.1, as the difference of total energies with and without a core hole, corrected on a surface for the hole's periodic images. Each functional takes the same structure, which r²SCAN+rVV10 in our DFT code relaxed, mostly from a learned potential's proposal. Each element's binding energies are tied to one measured line, so the functionals' agreement on their size shows little, and it's their changes between members that test them. The runs have a frozen core, and on our test molecules r²SCAN's 2p shifts of Al, Si, P and S were on average 6 to 7% larger than all-electron PySCF's, by up to 0.6 eV, and some metals' were off by as large a share or more. A small shift whose initial- and final-state parts nearly cancel can be off by a larger one. A member with unlike atoms of an element gives the sort that its note names. Unless the quantity names an element, that atom can be of another element from one member to the next, as the one that binds comes first. Outside metals each face has its own zero, its vacuum level, so a change of binding energy between faces includes that of their potentials, and spectra wouldn't show it as it stands. Members can differ in their site and coverage, and their own records have the known errors."], "members": [{"member": "bare CoSi₂(111), ending in a Si–Co–Si trilayer", "note": "1s of C in CO2, bonded to 2 O, and to Co of the surface; counted from free CO2's C bonded to 2 O; its sort is unchecked against measurements", "r²SCAN": -5.72, "RPBE": -5.61, "PBEsol": -5.51}, {"member": "bare NiSi(010), in the setting Pnma, whose b is the shortest axis", "note": "1s of C in CO2, bonded to 2 O, and to Si of the surface; counted from free CO2's C bonded to 2 O; its sort is unchecked against measurements", "r²SCAN": -6.33, "RPBE": -6.22, "PBEsol": -6.07}, {"member": "bare NiAl(110)", "note": "1s of C in CO2, bonded to 2 O, and to Ni of the surface; counted from free CO2's C bonded to 2 O; its sort is unchecked against measurements", "r²SCAN": -6.13, "RPBE": -5.98, "PBEsol": -5.81}, {"member": "bare RuAl(110)", "note": "1s of C in CO2, bonded to 2 O, and to Ru of the surface; counted from free CO2's C bonded to 2 O; its sort is unchecked against measurements", "r²SCAN": -5.9, "RPBE": -5.73, "PBEsol": -5.56}], "agreement": {"margin": 0.1, "all methods": {"on_each_member's_sign": {"agree": 4, "disagree": 0}, "on_each_pair's_order": {"agree": 5, "disagree": 0, "too_close_to_tell": 1}}, "RPBE against r²SCAN": {"on_each_member's_sign": {"agree": 4, "disagree": 0}, "on_each_pair's_order": {"agree": 6, "disagree": 0}, "mean_difference": 0.135, "mean_absolute_difference_as_percent_of_the_mean_size": 2.2, "mean_absolute_difference_in_changes_between_members_as_percent_of_their_mean_size": 10.7}, "PBEsol against r²SCAN": {"on_each_member's_sign": {"agree": 4, "disagree": 0}, "on_each_pair's_order": {"agree": 5, "disagree": 0, "too_close_to_tell": 1}, "mean_difference": 0.283, "mean_absolute_difference_as_percent_of_the_mean_size": 4.7, "mean_absolute_difference_in_changes_between_members_as_percent_of_their_mean_size": 21.8}}}, {"quantity": "shift from the substrate's own line, of a surface atom that the species has changed, in eV", "methods_and_checks": ["Plane-wave PAW DFT in VASP 6.6.1, as the difference of total energies with and without a core hole, corrected on a surface for the hole's periodic images. Each functional takes the same structure, which r²SCAN+rVV10 in our DFT code relaxed, mostly from a learned potential's proposal. Each element's binding energies are tied to one measured line, so the functionals' agreement on their size shows little, and it's their changes between members that test them. The runs have a frozen core, and on our test molecules r²SCAN's 2p shifts of Al, Si, P and S were on average 6 to 7% larger than all-electron PySCF's, by up to 0.6 eV, and some metals' were off by as large a share or more. A small shift whose initial- and final-state parts nearly cancel can be off by a larger one. A member with unlike atoms of an element gives the sort that its note names. Unless the quantity names an element, that atom can be of another element from one member to the next, as the one that binds comes first. Outside metals each face has its own zero, its vacuum level, so a change of binding energy between faces includes that of their potentials, and spectra wouldn't show it as it stands. Members can differ in their site and coverage, and their own records have the known errors."], "members": [{"member": "bare CoSi₂(111), ending in a Si–Co–Si trilayer", "note": "2p3/2 of surface Co bonded to 7 Si, and to C of the species; its sort is unchecked against measurements", "r²SCAN": 0.35, "RPBE": 0.32, "PBEsol": 0.32}, {"member": "bare NiSi(010), in the setting Pnma, whose b is the shortest axis", "note": "2p3/2 of surface Si bonded to 4 Ni and Si, and to O of the species; its sort is unchecked against measurements", "r²SCAN": 0.34, "RPBE": 0.28, "PBEsol": 0.29}, {"member": "bare NiAl(110)", "note": "2p3/2 of surface Ni bonded to 6 Al and 3 Ni, and to C of the species; its sort is unchecked against measurements", "r²SCAN": 0.22, "RPBE": 0.2, "PBEsol": 0.19}, {"member": "bare RuAl(110)", "note": "3d5/2 of surface Ru bonded to 6 Al and 4 Ru, and to C and O of the species; its sort is unchecked against measurements", "r²SCAN": 0.45, "RPBE": 0.41, "PBEsol": 0.41}], "agreement": {"margin": 0.1, "all methods": {"on_each_member's_sign": {"agree": 4, "disagree": 0}, "on_each_pair's_order": {"agree": 3, "disagree": 0, "too_close_to_tell": 3}}, "RPBE against r²SCAN": {"on_each_member's_sign": {"agree": 4, "disagree": 0}, "on_each_pair's_order": {"agree": 3, "disagree": 0, "too_close_to_tell": 3}, "mean_difference": -0.0375, "mean_absolute_difference_as_percent_of_the_mean_size": 11.0, "mean_absolute_difference_in_changes_between_members_as_percent_of_their_mean_size": 18.6}, "PBEsol against r²SCAN": {"on_each_member's_sign": {"agree": 4, "disagree": 0}, "on_each_pair's_order": {"agree": 3, "disagree": 0, "too_close_to_tell": 3}, "mean_difference": -0.0375, "mean_absolute_difference_as_percent_of_the_mean_size": 11.0, "mean_absolute_difference_in_changes_between_members_as_percent_of_their_mean_size": 10.0}}}]}